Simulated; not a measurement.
{"formula": "Tl4Bi3SbSe8", "space_group": "R-3m", "property": "relaxed structure and formation energy", "method": {"name": "r²SCAN+rVV10", "program": "dft"}, "notes": ["A learned potential took the relaxation's first steps, and DFT finished it. No distortion of lower symmetry was looked for, except any that an order of spins or orbitals brings, so the crystal may be unstable against one.", "The values with spin–orbit coupling rest on a further run, with no atom moved. All the others leave it out. In our tests on four compounds of Pb, formation energies lay 0.12 eV per atom below measured enthalpies on average without the coupling, and 0.03 below with it.", "The hull is built from a list of measured and predicted phases of these elements, in the same method. Most of those were relaxed by a learned potential and then loosely by DFT, which in a few left the potential's cell as it was.", "Without spin–orbit coupling, which lowers free atoms of Tl, Pb, Bi and Po, the cohesive energy is too high.", "A label such as Tl1 counts that element's sites, in the structure's order.", "Our list of phases has no other structure of this formula, so none was compared.", "Its two gaps alone don't show whether spin–orbit coupling has inverted the bands.", "Without spin–orbit coupling, the gap in r²SCAN+rVV10 of a compound of Pb, Bi or Po can be far wider than the real one, as it is in PbTe and Bi₂Te₃."], "caution": "Some of these results are doubtful; see the notes after them.", "values": {"formation_energy_eV_per_atom": -0.474, "energy_above_hull_meV_per_atom": 2, "cohesive_energy_eV_per_atom": 3.07, "band_gap_eV": 0.16, "density_g_per_cm3": 7.82, "volume_Å3_per_atom": 29.16, "magnetic_order": "none", "formation_energy_with_spin_orbit_eV_per_atom": -0.389, "band_gap_with_spin_orbit_eV": 0.09, "dimensions_of_bonding": 3, "is_polar": false, "nearest_neighbours_Å": {"Sb–Se": 2.91, "Bi–Se": 2.95, "Tl–Se": 3.23}, "neighbours": {"Tl1": "6 Se at 3.27 Å [TlSe₆ octahedron, angles 82 to 98°]", "Tl2": "6 Se at 3.23 Å [TlSe₆ octahedron, angles 80 to 100°]", "Bi": "6 Se at 2.95 Å [BiSe₆ octahedron, angles 87 to 93°]", "Sb": "6 Se at 2.91 Å [SbSe₆ octahedron]", "Se1": "3 Bi at 2.95 Å and 3 Tl at 3.23 Å", "Se2": "1 Sb at 2.91 Å, 2 Bi at 2.95 Å and 3 Tl (2 at 3.23 and 1 at 3.27 Å)"}, "lowest_mixture_of_other_formulas": [{"formula": "TlBiSe2", "space_group": "R-3m", "share_of_atoms": 0.75, "formation_energy_eV_per_atom": -0.505, "structure_is_from": "the Materials Project"}, {"formula": "TlSbSe2", "space_group": "P2_1/m", "share_of_atoms": 0.25, "formation_energy_eV_per_atom": -0.389, "structure_is_from": "the Materials Project"}], "energy_above_that_mixture_meV_per_atom": 2}, "structure": {"cell": {"a": 8.456, "c": 22.604}, "sites": [["Tl", "3a", 0, 0, 0], ["Tl", "9e", 0.5, 0, 0], ["Bi", "9d", 0.5, 0, 0.5], ["Sb", "3b", 0, 0, 0.5], ["Se", "6c", 0, 0, 0.2398], ["Se", "18h", 0.1642, 0.8358, 0.5723]], "relaxed_in": "r²SCAN+rVV10", "before_relaxation": {"source": "a calculated one from the Alexandria database", "space_group": "R-3m", "cell": {"a": 8.586, "c": 22.839}, "sites": [["Tl", "3a", 0, 0, 0], ["Tl", "9e", 0.5, 0, 0], ["Bi", "9d", 0.5, 0, 0.5], ["Sb", "3b", 0, 0, 0.5], ["Se", "6c", 0, 0, 0.2391], ["Se", "18h", 0.1642, 0.8358, 0.5715]]}}, "notes_on_the_results": {"notes": ["Through its 6 Se, Tl1 shares edges with 6 Tl and 6 Bi, and corners with 6 Sb. Through its 6 Se, Tl2 shares edges with 6 Tl, 4 Bi and 2 Sb, and corners with 6 Bi. Through its 6 Se, Bi shares edges with 6 Tl, 4 Bi and 2 Sb, and corners with 6 Tl. Through its 6 Se, Sb shares edges with 6 Tl and 6 Bi, and corners with 6 Tl.", "The formation energy is relative to hcp Tl, rhombohedral Bi, rhombohedral Sb and trigonal Se.", "The relaxed crystal is itself among the listed phases, one from Alexandria.", "No moments survive from a start with parallel spins.", "Whether the band gap is direct is left open, since the calculated cell is nearly 4 copies of a smaller one, whose bands it folds together."], "on_the_method": {"known_error": "On compounds with a large volume per atom in our tests, it missed measured formation enthalpies by 0.06 eV per atom and volumes by 1.7% on average. Its competing phases and elements may have used any of our builds. Put on one zero, their energies agreed within 0.13 meV per atom in nine of ten, but about one magnetic run in fifty ended in another state."}}, "run_times": {"relaxation_and_ground_state": ["The learned potential PET-MAD, first guess at the structure, which DFT may not use (16 atoms): 11 s on 4 vCPUs (AMD EPYC).", "r²SCAN+rVV10 single point, 4 runs (16 atoms): from 11 s (3×3×3 k-mesh, light settings) to 19 s (25 k-points, spin-polarised) on 4 vCPUs (Intel Xeon), summing to 61 s.", "r²SCAN+rVV10 relaxation, 2 runs (16 atoms): 12 s (50 k-points, 6 steps) and 14 s (108 k-points, 3 steps) on 16 vCPUs (Intel Xeon).", "r²SCAN+rVV10 single point with band energies (16 atoms, 4×4×4 k-mesh, bands at 50 k-points): 14 s on 16 vCPUs (Intel Xeon).", "r²SCAN+rVV10 single point with band energies, 2 runs (16 atoms, 4×4×4 k-mesh, bands at 3 k-points): 21 s each on 4 vCPUs (Intel Xeon).", "r²SCAN+rVV10+SOC single point with band energies, 2 runs (16 atoms, 3×3×3 k-mesh): 27 s (with a search for the band edges over many further k-points) and 33 s (bands at 9 k-points) on 16 vCPUs (Intel Xeon).", "Together these used 34 vCPU-minutes."]}}